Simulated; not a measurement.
{"formula": "RuAgZn", "space_group": "P4/nmm", "property": "optical response and colour of a metal", "method": {"name": "r²SCAN", "program": "dft", "known_error": "In our tests on 21 metals, its reflectance near 633 nm missed the measured one by 4 percentage points in the median, but by 19 to 28 in copper, TiN and AuAl₂, and in an earlier test by 38 in VN."}, "notes": ["The spectrum is that of independent particles, without local fields or spin–orbit coupling. The free electrons' damping isn't calculated, but taken as 0.1 eV. The transitions between bands are smeared by 0.1 eV, and their lifetimes, which would smooth peaks and dips, are left out.", "A reflectance is a flat surface's at normal incidence, and the colour is that of its mirror reflection in daylight. They and ε are means over polarisations. The film is free-standing and has that mean ε, and the sunlight is AM1.5G. The sphere is far smaller than the wavelength, and a value for a range is a mean over photon energy. The dip is the lowest clear local minimum from 390 to 750 nm, and its place is only rough.", "r²SCAN puts the filled d bands of Ag too high, so any transitions from them begin too low, in a true metal by some tenths of an eV.", "The lowest plasmon is taken as the first energy at which ε₁ rises through zero with an ε₂ under 2, or under 5 if that zero is sharp. The strongest peak of energy loss can lie far higher. Over 8 eV ε₁ often grazes zero, so the plasmon can be many eV wide, and another zero could have counted. Its energy hasn't been tested against measurement."], "structure": {"origin_choice": 2, "cell": {"a": 2.8, "c": 11.32}, "sites": [["Ru", "2c", 0.25, 0.25, 0.0718], ["Ag", "2c", 0.25, 0.25, 0.404], ["Zn", "2c", 0.25, 0.25, 0.77]], "relaxed_in": "r²SCAN", "starting_structure": "a calculated one from the Alexandria database"}, "values": {"unscreened_plasma_energy_of_free_electrons_eV": 5.05, "least_unscreened_plasma_energy_over_polarisations_eV": 2.85, "polarisation_of_plasmon_and_onset": "across c", "lowest_plasmon_eV": 11.53, "interband_onset_eV": null, "reflectance_percent": {"450 nm": 62, "550 nm": 61, "633 nm": 69, "650 nm": 70}, "permittivity_at_633_nm": {"ε1": -14, "ε2": 31}, "dip_in_reflectance": {"wavelength_nm": 480, "reflectance_percent": 59}, "interband_ε2": {"0.5 eV": 18, "0.75 eV": 29, "1 eV": 44, "1.25 eV": 52, "1.5 eV": 47, "2 eV": 28, "3 eV": 21, "5 eV": 6.6}, "plasmonic_quality_−ε1/ε2_at_633_nm": 0.44, "colour_CIELAB": {"L*": 83, "a*": 4, "b*": 2, "C*": 4}, "sunlight_absorbed_by_an_opaque_piece_percent": 34, "daylight_through_a_10_nm_film_percent": 17, "width_of_hyperbolic_range_eV": 0.39, "absorption_of_a_small_sphere_in_water_um2_per_um3": {"400 to 700 nm": 11, "700 to 1350 nm": 3.1}, "mean_interband_ε2_from_800_to_2500_nm": 39}, "ground_state": {"method": "r²SCAN", "program": "dft", "energy_above_hull_meV_per_atom": 25, "magnetic_order": "none"}, "notes_on_the_results": {"notes": ["The free electrons' plasma energy is 5.05 eV (5.8 across c and 2.8 along c). The plasmon is given for light polarised across c, where the crystal conducts best. That polarisation's ε₁ first rises through zero at 1.00 eV, but with an ε₂ of 23 that is too damped to count as a plasmon. The lowest zero that is sharp, or has little loss, is the plasmon at 11.53 eV.", "Up to 8 eV, the mean ε₂ of the transitions between bands has a local peak of 54 at 1.3 eV. For light polarised across c, the ε₂ of the transitions between bands is already over 1 at 0.3 eV, the lowest energy that is looked at, so no onset is given. A clear window, in which it stays under 1 just above the plasmon, is looked for only where the plasmon lies under 5 eV.", "At 633 nm, depending on the polarisation, it reflects 68% across c and 72% along c, a contrast of 4 points.", "The absorption of a small sphere of it in water has no strong, clear peak between 0.5 and 5 eV, but rises to 81 μm² per μm³ by 5 eV. The sphere's plasmon needs ε₁ near −3.5 and a small ε₂.", "From 0.38 eV to 0.77 eV the crystal is hyperbolic: ε₁ is negative for one polarisation and positive for another, and in both larger in size than ε₂. The loss matters least at 0.56 eV, where ε is −84 + 32i across c and 66 + 24i along c. Its lower end is set by the positive ε₁, and just beyond it ε is 23 + 27i along c. Its upper end is set by the negative ε₁, and just beyond it ε is −20 + 22i across c."]}, "run_times": {"this_property": ["r²SCAN single point with independent-particle optics (6 atoms, 676 k-points, 338-point k-mesh for the optics, 86 bands, k·p interpolation between the k-points): 64 s on 4 vCPUs (AMD EPYC)."]}}